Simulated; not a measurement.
{"material": "amorphous Ti₀.₈Nd₀.₂O₁.₉ on GaP", "family": "amorphous insulators on silicon, germanium and other cubic channels", "design": {"channel": "GaP", "host": "Ti", "guest": "Nd", "share": 0.2, "nitrogen": 0}, "what": "one cell of amorphous Ti₀.₈Nd₀.₂O₁.₉", "formula": "Nd8Ti32O76", "method": "Quenched from the melt with the learned potential PET-MAD, which also gave the vibrations, and relaxed with its cell in r²SCAN (our DFT code). The gap with vibrations is from one snapshot, so its difference from the gap at rest is noisy. A gap is at Γ. It passes over one filled level for every 20 anions, and up to as many empty ones that are spread over fewer than ten atoms. Our DFT code is version 0.2.0, and VASP is version 6.6.1, in our patched build r10. PET-MAD gives forces in two ways, as the gradient of its energy and by a quicker direct prediction, which needn't agree with it. This cell was quenched with the gradient, and the glasses in the method's own check against measurements with the direct forces. The optical permittivity is from r²SCAN in VASP.", "check_against_measurements": {"summary": "This method failed its check, against internal photoemission from one group on 12 channels and photoemission from seven groups on silicon. Between channels, a change in the insulator's conduction edge over the channel's valence edge was 0.68 eV off (root mean square), where 0.5 was allowed and predicting no change gives 0.70. A change of insulator was 0.69 eV off for electrons, against 0.64, and 0.87 for holes, against 0.92. Without silica, both were about twice as far off as predicting no change. Against internal photoemission, the conduction edges of insulators other than silica lay 0.5 eV too low on silicon, on average, and 0.5 eV too high on germanium. Barriers for holes were 0.7 eV too high on average, and Al₂O₃'s and HfO₂'s on silicon 0.9 to 2.3 eV too high. Nine of the alloy channels weren't compared, SiGe among them. The channel's gap, which the barrier for electrons subtracts, is unchecked, as are the density, the permittivity and the bonds.", "properties": {}}, "known_limit": "Where our DFT code holds a lanthanide's 4f shell in the core, it uses pslibrary's PAW files with an added f projector. That projector was set by agreement with VASP, so a repeat in VASP isn't wholly independent.", "caveats": ["The learned potential treated Nd as La. DFT has Nd with its 4f shell in the core, so the edges leave out any 4f levels.", "By our own rule, a cell is partly crystallised if its cations' strongest Bragg peak is over half a perfect crystal's. Glassy ones have 0.15 to 0.4 of it, and some lie between.", "The hybrid's gaps of these glasses can miss those of real films by about 2 eV either way. Silica's is 9.9 eV against a measured 8.9 (Afanas'ev and Stesmans, 2000)."], "quench_ps": 14.4, "partly_crystallised": false, "density_g_cm3": 4.144, "optical_permittivity_zz": 4.517, "gap_ev": {"r2scan": 3.42, "hse06": 4.61, "dielectric_dependent_pbe0": 5.106, "dielectric_dependent_pbe0_with_vibrations": 4.861}, "cations": {"Nd": {"anions_around": 7.25, "median_bond_angstrom": 2.442}, "Ti": {"anions_around": 5.469, "median_bond_angstrom": 1.931}}, "largest_force_left_ev_angstrom": 0.511, "structure_from_learned_potential": {"lattice_angstrom": [[11.82, 0.0, 0.0], [0.0, 11.82, 0.0], [0.0, 0.0, 11.82]], "sites_fractional": [["O", 0.7013, 0.1333, 0.5095], ["Nd", 0.7996, 0.6123, 0.3055], ["O", 0.3815, 0.7863, 0.6422], ["O", 0.7789, 0.2889, 0.3716], ["Ti", 0.9072, 0.5228, 0.9601], ["O", 0.8809, 0.6334, 0.0857], ["Ti", 0.1378, 0.9285, 0.7656], ["O", 0.5269, 0.046, 0.1733], ["Ti", 0.0954, 0.3244, 0.9039], ["O", 0.3285, 0.6921, 0.0748], ["O", 0.9575, 0.4559, 0.2944], ["Ti", 0.4921, 0.6347, 0.3488], ["O", 0.834, 0.9968, 0.365], ["Ti", 0.4453, 0.5877, 0.1001], ["O", 0.1858, 0.8665, 0.936], ["O", 0.9658, 0.7732, 0.5109], ["Ti", 0.1916, 0.9556, 0.3503], ["Ti", 0.9074, 0.3637, 0.418], ["O", 0.4771, 0.1597, 0.4264], ["Ti", 0.189, 0.613, 0.061], ["O", 0.4858, 0.2062, 0.0361], ["O", 0.9746, 0.2142, 0.3711], ["O", 0.5297, 0.6472, 0.985], ["O", 0.5101, 0.8725, 0.0146], ["O", 0.6809, 0.128, 0.2831], ["Ti", 0.6687, 0.577, 0.7682], ["O", 0.1577, 0.4459, 0.8066], ["O", 0.5327, 0.0562, 0.8837], ["Ti", 0.6828, 0.0501, 0.8401], ["O", 0.2929, 0.1552, 0.5957], ["O", 0.9579, 0.6238, 0.8483], ["Ti", 0.3613, 0.7987, 0.4872], ["O", 0.0646, 0.5035, 0.0228], ["O", 0.4035, 0.5323, 0.2577], ["O", 0.6024, 0.3514, 0.5063], ["O", 0.7397, 0.4449, 0.6863], ["O", 0.0656, 0.0435, 0.0395], ["Ti", 0.1006, 0.7706, 0.5728], ["Ti", 0.5918, 0.1999, 0.1689], ["O", 0.9764, 0.335, 0.5529], ["O", 0.7155, 0.812, 0.1716], ["Ti", 0.6323, 0.0454, 0.6113], ["Ti", 0.1145, 0.8819, 0.0644], ["O", 0.6874, 0.5279, 0.1694], ["Nd", 0.3525, 0.153, 0.7987], ["Nd", 0.63, 0.9267, 0.3308], ["Ti", 0.6791, 0.4755, 0.5382], ["O", 0.1034, 0.7278, 0.0983], ["O", 0.7172, 0.1654, 0.7516], ["O", 0.7878, 0.9872, 0.9334], ["O", 0.5335, 0.6875, 0.1907], ["Nd", 0.1958, 0.1581, 0.1405], ["O", 0.5222, 0.4326, 0.0529], ["O", 0.9436, 0.3964, 0.8719], ["Ti", 0.9423, 0.0351, 0.9479], ["Nd", 0.1585, 0.2451, 0.4734], ["O", 0.3397, 0.3139, 0.1684], ["O", 0.47, 0.7935, 0.368], ["O", 0.884, 0.1827, 0.9289], ["O", 0.0782, 0.7795, 0.7525], ["Nd", 0.3712, 0.792, 0.886], ["Ti", 0.1001, 0.617, 0.7799], ["O", 0.3213, 0.4903, 0.0104], ["Ti", 0.3029, 0.4787, 0.8471], ["Ti", 0.6106, 0.7623, 0.0573], ["O", 0.2066, 0.1083, 0.3399], ["O", 0.1956, 0.932, 0.1941], ["O", 0.5331, 0.6788, 0.7798], ["O", 0.3289, 0.9554, 0.4541], ["O", 0.7618, 0.6751, 0.7218], ["O", 0.0754, 0.2285, 0.7971], ["O", 0.2393, 0.2722, 0.9642], ["O", 0.1288, 0.9252, 0.6153], ["Ti", 0.6154, 0.2344, 0.4077], ["Ti", 0.8723, 0.2566, 0.0622], ["O", 0.952, 0.8697, 0.0073], ["O", 0.4098, 0.636, 0.4881], ["O", 0.3497, 0.5506, 0.7213], ["O", 0.1162, 0.6184, 0.6306], ["O", 0.7366, 0.5132, 0.9185], ["Ti", 0.4491, 0.6404, 0.6522], ["O", 0.8605, 0.4151, 0.0818], ["Ti", 0.9067, 0.8578, 0.3832], ["Nd", 0.8721, 0.2917, 0.7246], ["O", 0.9947, 0.9924, 0.8117], ["Ti", 0.2851, 0.4193, 0.2728], ["O", 0.0502, 0.9421, 0.3863], ["Ti", 0.8554, 0.7802, 0.0973], ["O", 0.6213, 0.5768, 0.4022], ["O", 0.211, 0.7751, 0.4539], ["O", 0.7038, 0.2736, 0.0774], ["O", 0.0354, 0.2888, 0.0673], ["Ti", 0.0512, 0.4235, 0.1729], ["O", 0.7658, 0.7917, 0.401], ["O", 0.9249, 0.7895, 0.2448], ["Ti", 0.4702, 0.0331, 0.0298], ["O", 0.2815, 0.3824, 0.4144], ["O", 0.1779, 0.5263, 0.1995], ["O", 0.3998, 0.3565, 0.8526], ["O", 0.5552, 0.2992, 0.271], ["Ti", 0.6848, 0.4403, 0.0564], ["O", 0.5503, 0.9581, 0.5176], ["O", 0.2845, 0.9708, 0.78], ["Nd", 0.8544, 0.8149, 0.8087], ["O", 0.5822, 0.5618, 0.6233], ["O", 0.1406, 0.3276, 0.2534], ["Ti", 0.4072, 0.0748, 0.5283], ["O", 0.2209, 0.6384, 0.8842], ["O", 0.3263, 0.0455, 0.0098], ["O", 0.7412, 0.7633, 0.968], ["Ti", 0.397, 0.3363, 0.022], ["O", 0.4974, 0.1062, 0.6611], ["O", 0.8186, 0.4904, 0.4665], ["Ti", 0.8465, 0.1445, 0.3199], ["O", 0.8789, 0.146, 0.1671], ["O", 0.699, 0.9467, 0.7235]]}, "structure_after_r2scan": {"lattice_angstrom": [[12.185, 0.059, 0.292], [0.059, 11.938, 0.358], [0.292, 0.358, 10.765]], "sites_fractional": [["O", 0.6978, 0.1527, 0.5105], ["Nd", 0.7911, 0.6236, 0.3021], ["O", 0.3736, 0.7662, 0.651], ["O", 0.7778, 0.3028, 0.3681], ["Ti", 0.9106, 0.5261, 0.979], ["O", 0.8517, 0.6559, 0.0666], ["Ti", 0.1385, 0.9302, 0.7473], ["O", 0.5738, 0.027, 0.1448], ["Ti", 0.0845, 0.3036, 0.8478], ["O", 0.3315, 0.679, 0.0597], ["O", 0.9714, 0.4616, 0.3404], ["Ti", 0.49, 0.6372, 0.3333], ["O", 0.8408, 0.9968, 0.3936], ["Ti", 0.4516, 0.5801, 0.0674], ["O", 0.1792, 0.8679, 0.9372], ["O", 0.938, 0.79, 0.5625], ["Ti", 0.1927, 0.9438, 0.3664], ["Ti", 0.8879, 0.3688, 0.4592], ["O", 0.4928, 0.1684, 0.3906], ["Ti", 0.1874, 0.6176, 0.0711], ["O", 0.5254, 0.2026, 0.015], ["O", 0.9601, 0.2239, 0.4246], ["O", 0.5706, 0.6595, 0.9417], ["O", 0.4803, 0.8685, 0.0068], ["O", 0.6951, 0.1247, 0.2813], ["Ti", 0.652, 0.5715, 0.812], ["O", 0.1471, 0.454, 0.8165], ["O", 0.5626, 0.0224, 0.8666], ["Ti", 0.711, 0.0055, 0.86], ["O", 0.3019, 0.1485, 0.5661], ["O", 0.9559, 0.6166, 0.8342], ["Ti", 0.3723, 0.8059, 0.4798], ["O", 0.0465, 0.5288, 0.0599], ["O", 0.4219, 0.5186, 0.2367], ["O", 0.5833, 0.3683, 0.4872], ["O", 0.6756, 0.439, 0.714], ["O", 0.059, 0.0359, 0.0645], ["Ti", 0.0927, 0.783, 0.5491], ["Ti", 0.6428, 0.1784, 0.1279], ["O", 0.9124, 0.3492, 0.6184], ["O", 0.6953, 0.8012, 0.1727], ["Ti", 0.633, 0.0661, 0.6332], ["Ti", 0.1091, 0.8797, 0.0801], ["O", 0.6748, 0.5359, 0.1807], ["Nd", 0.3137, 0.1659, 0.7795], ["Nd", 0.642, 0.9271, 0.3394], ["Ti", 0.6454, 0.4885, 0.5475], ["O", 0.1136, 0.7294, 0.1344], ["O", 0.7206, 0.1412, 0.7665], ["O", 0.8065, 0.0323, 0.9866], ["O", 0.5176, 0.6897, 0.1614], ["Nd", 0.1957, 0.1546, 0.1424], ["O", 0.5405, 0.4429, 0.0148], ["O", 0.9425, 0.3931, 0.8996], ["Ti", 0.9555, 0.0376, 0.9486], ["Nd", 0.1557, 0.2425, 0.4862], ["O", 0.3533, 0.2857, 0.1643], ["O", 0.4909, 0.7964, 0.3631], ["O", 0.9573, 0.1964, 0.916], ["O", 0.0847, 0.7821, 0.7405], ["Nd", 0.3504, 0.7954, 0.8703], ["Ti", 0.0981, 0.6091, 0.7687], ["O", 0.331, 0.4718, 0.0227], ["Ti", 0.3036, 0.479, 0.844], ["Ti", 0.6004, 0.7795, 0.0387], ["O", 0.1679, 0.0928, 0.3585], ["O", 0.2073, 0.9372, 0.1965], ["O", 0.4034, 0.6029, 0.8292], ["O", 0.347, 0.9599, 0.4376], ["O", 0.743, 0.6672, 0.7527], ["O", 0.131, 0.2439, 0.7086], ["O", 0.1876, 0.2368, 0.9355], ["O", 0.1396, 0.9326, 0.5783], ["Ti", 0.6208, 0.2525, 0.3894], ["Ti", 0.9076, 0.2751, 0.0653], ["O", 0.9582, 0.8668, 0.9875], ["O", 0.3933, 0.6333, 0.4713], ["O", 0.3282, 0.4864, 0.6718], ["O", 0.1145, 0.629, 0.6021], ["O", 0.748, 0.4925, 0.9304], ["Ti", 0.4133, 0.608, 0.6484], ["O", 0.8533, 0.4172, 0.12], ["Ti", 0.8954, 0.8566, 0.4017], ["Nd", 0.7967, 0.3125, 0.7923], ["O", 0.0073, 0.0021, 0.792], ["Ti", 0.3027, 0.4052, 0.2687], ["O", 0.0559, 0.8685, 0.3857], ["Ti", 0.8391, 0.8034, 0.0836], ["O", 0.612, 0.595, 0.4048], ["O", 0.2321, 0.7833, 0.4388], ["O", 0.7454, 0.2612, 0.0236], ["O", 0.0465, 0.3083, 0.1032], ["Ti", 0.0648, 0.4271, 0.209], ["O", 0.7633, 0.7844, 0.4179], ["O", 0.9034, 0.8035, 0.2354], ["Ti", 0.482, 0.0338, 0.0129], ["O", 0.305, 0.3684, 0.4229], ["O", 0.1922, 0.5198, 0.2186], ["O", 0.3827, 0.3371, 0.8593], ["O", 0.6089, 0.3084, 0.2106], ["Ti", 0.6901, 0.4243, 0.0921], ["O", 0.5574, 0.9719, 0.53], ["O", 0.2788, 0.9732, 0.7623], ["Nd", 0.8761, 0.7999, 0.7722], ["O", 0.5616, 0.594, 0.6492], ["O", 0.1608, 0.3199, 0.2773], ["Ti", 0.4272, 0.0803, 0.5126], ["O", 0.2027, 0.6372, 0.8856], ["O", 0.3432, 0.077, 0.9985], ["O", 0.7307, 0.8363, 0.941], ["Ti", 0.4325, 0.3321, 0.0189], ["O", 0.4942, 0.1297, 0.6585], ["O", 0.7861, 0.4961, 0.4825], ["Ti", 0.8454, 0.1552, 0.3524], ["O", 0.896, 0.1651, 0.1914], ["O", 0.7346, 0.9419, 0.7101]]}, "run_times": ["r²SCAN and HSE06 on the channel's crystal in our DFT code (8 atoms): 15 s on 16 vCPUs (AMD EPYC).", "melt and quench of the insulator on the channel with PET-MAD, 10 runs (216 atoms): 492 to 1,669 s each on 16 vCPUs (AMD EPYC, Intel Xeon).", "r²SCAN relaxation of the stack in our DFT code, 10 runs (216 atoms): 190 to 323 s each on 16 vCPUs (AMD EPYC, Intel Xeon).", "melt, quench and vibrations of the glass with PET-MAD, on its energy's gradient, 6 runs (116 atoms): 3,270 to 3,485 s each on 4 vCPUs (AMD EPYC).", "r²SCAN relaxation of the glass in our DFT code, 6 runs (116 atoms): 175 to 533 s each on 16 vCPUs (AMD EPYC).", "levels of the glass in our DFT code, once with HSE06 and twice with dielectric-dependent PBE0, 6 runs (116 atoms): 353 to 684 s each on 16 vCPUs (AMD EPYC, Intel Xeon)."]}